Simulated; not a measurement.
{"formula": "YOF", "space_group": "Pnma", "property": "infrared spectrum", "method": {"name": "r²SCAN, from the harmonic vibrations at Γ and the Born charges", "program": "dft", "known_error": "In our tests of r²SCAN on 200 measured infrared and Raman lines of 41 crystals, half of the frequencies were within 1.6% and nine in ten within 7%, soft ones worst, but no intensity was compared with a measurement."}, "notes": ["By symmetry, the optical modes are 6Ag + 3B1g + 6B2g + 3B3g, seen in Raman spectra alone; 5B1u + 2B2u + 5B3u, seen in infrared spectra alone; and 3Au, seen in neither.", "Only a few kinds of bond are examined in naming a mode's motion, so it may also stretch others.", "The lines are at their harmonic, transverse frequencies. Stability away from Γ wasn't calculated. Intensities are areas, averaged over directions and for a mole of the formula as it's written. A relative one has the largest as 100, and is null where symmetry forbids the line. Brackets give the direction of the field that is absorbed. Only the main shares of the kinetic energy are given.", "The remaining notes are on the crystal's structure and ground state.", "The gap in r²SCAN is typically 20 to 30% too narrow, by our tests."], "caution": "Some of these results are doubtful; see the notes after them.", "values": {"infrared_active_lines": 12, "strongest_line_cm-1": 389, "its_intensity_km_per_mol": 604, "total_intensity_km_per_mol": 1740, "highest_polar_longitudinal_frequency_cm-1": 635, "lines": [{"frequency_cm-1": 72, "symmetry": "Au", "relative_intensity": null, "raman_active": false, "kinetic_energy": "Y 82%, O 15%"}, {"frequency_cm-1": 79, "symmetry": "B3u (∥ a)", "relative_intensity": 0, "raman_active": false, "kinetic_energy": "Y 83%, O 16%"}, {"frequency_cm-1": 82, "symmetry": "Ag", "relative_intensity": null, "raman_active": true, "kinetic_energy": "F 95%"}, {"frequency_cm-1": 96, "symmetry": "B1u (∥ c)", "relative_intensity": 6, "raman_active": false, "kinetic_energy": "F 83%"}, {"frequency_cm-1": 133, "symmetry": "B3g", "relative_intensity": null, "raman_active": true, "kinetic_energy": "Y 65%, F 34%"}, {"frequency_cm-1": 165, "symmetry": "B1g", "relative_intensity": null, "raman_active": true, "kinetic_energy": "Y 98%"}, {"frequency_cm-1": 169, "symmetry": "B1u (∥ c)", "relative_intensity": 0, "raman_active": false, "kinetic_energy": "Y 79%, O 16%"}, {"frequency_cm-1": 176, "symmetry": "Ag", "relative_intensity": null, "raman_active": true, "kinetic_energy": "Y 91%"}, {"frequency_cm-1": 188, "symmetry": "B2g", "relative_intensity": null, "raman_active": true, "kinetic_energy": "Y 94%"}, {"frequency_cm-1": 205, "symmetry": "B2u (∥ b)", "relative_intensity": 22, "raman_active": false, "kinetic_energy": "F 84%", "motion": "stretches Y–F"}, {"frequency_cm-1": 212, "symmetry": "B3g", "relative_intensity": null, "raman_active": true, "kinetic_energy": "F 66%, Y 34%", "motion": "stretches Y–F"}, {"frequency_cm-1": 215, "symmetry": "B2g", "relative_intensity": null, "raman_active": true, "kinetic_energy": "Y 66%, F 34%"}, {"frequency_cm-1": 230, "symmetry": "B3u (∥ a)", "relative_intensity": 16, "raman_active": false, "kinetic_energy": "F 88%"}, {"frequency_cm-1": 248, "symmetry": "B2g", "relative_intensity": null, "raman_active": true, "kinetic_energy": "F 77%, Y 17%"}, {"frequency_cm-1": 259, "symmetry": "Ag", "relative_intensity": null, "raman_active": true, "kinetic_energy": "F 64%, O 32%", "motion": "stretches Y–F"}, {"frequency_cm-1": 288, "symmetry": "Ag", "relative_intensity": null, "raman_active": true, "kinetic_energy": "Y 98%"}, {"frequency_cm-1": 288, "symmetry": "Au", "relative_intensity": null, "raman_active": false, "kinetic_energy": "F 86%", "motion": "stretches Y–F"}, {"frequency_cm-1": 295, "symmetry": "B1g", "relative_intensity": null, "raman_active": true, "kinetic_energy": "F 99%", "motion": "stretches Y–F"}, {"frequency_cm-1": 325, "symmetry": "B1u (∥ c)", "relative_intensity": 10, "raman_active": false, "kinetic_energy": "F 96%", "motion": "stretches Y–F"}, {"frequency_cm-1": 327, "symmetry": "B3u (∥ a)", "relative_intensity": 43, "raman_active": false, "kinetic_energy": "F 77%", "motion": "stretches Y–F"}, {"frequency_cm-1": 341, "symmetry": "B2u (∥ b)", "relative_intensity": 80, "raman_active": false, "kinetic_energy": "O 86%", "motion": "stretches Y–O"}, {"frequency_cm-1": 347, "symmetry": "Au", "relative_intensity": null, "raman_active": false, "kinetic_energy": "O 78%", "motion": "stretches Y–O"}, {"frequency_cm-1": 372, "symmetry": "B2g", "relative_intensity": null, "raman_active": true, "kinetic_energy": "O 87%", "motion": "stretches Y–O"}, {"frequency_cm-1": 389, "symmetry": "B1u (∥ c)", "relative_intensity": 100, "raman_active": false, "kinetic_energy": "O 84%", "motion": "stretches Y–O"}, {"frequency_cm-1": 390, "symmetry": "B3u (∥ a)", "relative_intensity": 0, "raman_active": false, "kinetic_energy": "O 82%, Y 16%", "motion": "stretches Y–O"}, {"frequency_cm-1": 411, "symmetry": "Ag", "relative_intensity": null, "raman_active": true, "kinetic_energy": "O 67%, F 32%"}, {"frequency_cm-1": 468, "symmetry": "B2g", "relative_intensity": null, "raman_active": true, "kinetic_energy": "F 74%, Y 18%", "motion": "stretches Y–F"}, {"frequency_cm-1": 488, "symmetry": "B1g", "relative_intensity": null, "raman_active": true, "kinetic_energy": "O 99%", "motion": "stretches Y–O"}, {"frequency_cm-1": 488, "symmetry": "B3g", "relative_intensity": null, "raman_active": true, "kinetic_energy": "O 99%", "motion": "stretches Y–O"}, {"frequency_cm-1": 528, "symmetry": "B3u (∥ a)", "relative_intensity": 10, "raman_active": false, "kinetic_energy": "O 79%, F 18%", "motion": "stretches Y–O"}, {"frequency_cm-1": 550, "symmetry": "Ag", "relative_intensity": null, "raman_active": true, "kinetic_energy": "O 99%", "motion": "stretches Y–O"}, {"frequency_cm-1": 551, "symmetry": "B2g", "relative_intensity": null, "raman_active": true, "kinetic_energy": "O 98%", "motion": "stretches Y–O"}, {"frequency_cm-1": 586, "symmetry": "B1u (∥ c)", "relative_intensity": 0, "raman_active": false, "kinetic_energy": "O 84%, Y 16%", "motion": "stretches Y–O"}]}, "structure": {"cell": {"a": 10.961, "b": 3.697, "c": 4.064}, "sites": [["Y", "4c", 0.1014, 0.25, 0.2467], ["O", "4c", 0.0165, 0.25, 0.7449], ["F", "4c", 0.2736, 0.25, 0.5884]], "relaxed_in": "r²SCAN", "starting_structure": "a calculated one from the Alexandria database"}, "ground_state": {"method": "r²SCAN", "program": "dft", "energy_above_hull_meV_per_atom": 19, "magnetic_order": "none"}, "notes_on_the_results": {"notes": ["The second strongest line, at 341 cm⁻¹, is 80% as strong as the strongest, so a small error could make them change places.", "The Born charges, as means over directions and each element's atoms, are 3.63 for Y, −2.28 for O and −1.35 for F. A line's dipole needn't follow from the mean Born charges, since their principal values run from −2.81 to −1.58 for O and from −1.84 to −0.87 for F.", "The remaining notes are on the crystal's structure and ground state.", "The crystal lies 19 meV per atom above another structure of this formula, a measured one (COD 2106385) in space group R-3m."]}, "run_times": {"this_property": ["r²SCAN DFPT Γ-point phonons, permittivity and Born charges with their ground state (12 atoms, 60 k-points, further k-points of its own for the field's response): 19 s on 16 vCPUs (AMD EPYC)."]}}